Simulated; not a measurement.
{"formula": "ZrCoSb", "space_group": "F-43m", "property": "the elastic constants, and the bulk, shear and Young's moduli", "method": {"name": "small strains, starting from the crystal as relaxed in r²SCAN+rVV10", "program": "our DFT code", "run_in": "r²SCAN+rVV10", "as_run": ["Our DFT code strained the relaxed crystal, in r²SCAN+rVV10."], "in_general": "The cell is strained slightly along each independent direction, its atoms are relaxed, and the elastic constants are read from the stresses, in the ground state's own method and magnetic order. The moduli are Hill's means for a dense polycrystal at 0 K. They say how a perfect crystal gives at first, and nothing of when it yields or breaks. Our DFT code, VASP or ABINIT gives the forces and stresses, and our own scripts fit the constants to them. Outside our DFT code they also relax the atoms, and they correct VASP's stress for its cutoff."}, "notes": ["Our DFT code strained the relaxed crystal, in r²SCAN+rVV10."], "structure": {"cell": {"a": 6.047}, "sites": [["Zr", "4a", 0, 0, 0], ["Co", "4c", 0.25, 0.25, 0.25], ["Sb", "4b", 0.5, 0.5, 0.5]], "relaxed_in": "r²SCAN+rVV10", "starting_structure": "a calculated one from the Open Quantum Materials Database"}, "values": {"bulk_modulus_in_GPa": 150, "shear_modulus_in_GPa": 88, "Young's_modulus_in_GPa": 221}, "notes_on_the_results": {"notes": ["Elastic constants in GPa (atoms relaxed under strains of about 1%): C₁₁ = 301, C₁₂ = 74.5, C₄₄ = 74.6.", "A polycrystal, by Hill's mean: bulk modulus 150 GPa, shear modulus 88.2 GPa, Young's modulus 221 GPa, Poisson's ratio 0.25."]}, "run_times": {"this_calculation": ["Our DFT code, r²SCAN+rVV10 relaxation in a fixed cell for the elastic constants, 2 runs (3 atoms, 7×7×7 k-mesh): 11 s (3 steps) and 12 s (4 steps) on 4 vCPUs (Intel Xeon)."]}}